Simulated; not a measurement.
{"formula": "SrCaAu2Ge2", "space_group": "P-3m1", "property": "Mössbauer parameters", "of": {"nucleus": "197Au"}, "method": {"name": "r²SCAN", "program": "dft", "known_error": "Those of linear gold(I) were 11 to 38% too small, and those of square-planar gold(III) up to 1.9 mm/s off, most of all where the measured one is near zero. These runs use the DFT code's usual PAW data, as the ground state did."}, "notes": ["The hyperfine field rests on the calculated magnetic order, leaves out its orbital and dipolar parts, which can be as large, and isn't given as a value. It has hardly been tested at this nucleus, and may be several times off.", "Spin–orbit coupling is left out, which can move the gradients at and beside Au. In our tests it moved some heavy elements' by next to nothing, and Bi's in Bi₂Se₃ by over half.", "The gradients are those of the magnetic state, whose order, uneven filling of the orbitals or slight distortion can give a site a gradient or an asymmetry that the structure's symmetry forbids.", "The line was fitted to shifts from −1.47 to +2.45 mm/s, so one outside that range may be further off.", "The remaining notes are on the crystal's structure and ground state.", "r²SCAN can give a metal moments that are too large, or that the real one lacks, and can choose the wrong order."], "values": {"sites": {"Au": {"isomer_shift_mm_per_s": null, "quadrupole_splitting_mm_per_s": 3.54, "Vzz_1e21_V_per_m2": 33.4, "asymmetry": 0, "Vzz_axis": "along c", "contact_hyperfine_field_T": null}}}, "structure": {"cell": {"a": 4.419, "c": 8.432}, "sites": [["Sr", "1a", 0, 0, 0], ["Ca", "1b", 0, 0, 0.5], ["Au", "2d", "1/3", "2/3", 0.2685], ["Ge", "2d", "1/3", "2/3", 0.737]], "relaxed_in": "r²SCAN", "starting_structure": "a calculated one from the Alexandria database"}, "ground_state": {"method": "r²SCAN", "program": "dft", "energy_above_hull_meV_per_atom": 41, "magnetic_order": "ferromagnetic", "kind_of_order_is_decided_in_this_method": false}, "notes_on_the_results": {"notes": ["The parameters are for atoms at rest. Velocities are for the γ ray of 77.3 keV. The splitting has the sign of eQVzz, for the ground level's tabulated quadrupole moment Q of +547 mb (Stone, IAEA, INDC(NDS)-0833, 2021).", "At Au the isomer shift comes out as +4.43 mm/s.", "At Au the calculation gives a contact hyperfine field of −2.0 T, counted as positive along the crystal's net spin moment.", "By Löwdin's projections in the DFT code, Au's d orbitals hold 9.59 electrons, and dxy + dx²−y² − (dxz + dyz)/2 − dz² is −0.09, with z along the axis of Vzz. These counts move charge from anions to cations, so they compare only between sites with like neighbours, and to about 0.03 electron. A positive imbalance makes Vzz more positive, but uneven p orbitals, which aren't counted, often outweigh it.", "The isomer shift is against a source in Pt, from the density at the nucleus by a straight line that is fitted to the measured shifts of 12 sites. It misses those by nearly a fifth of their range, so the shift isn't given as a value.", "The remaining notes are on the crystal's structure and ground state.", "Another structure of this formula, one from our own calculations in space group P-6m2, lies 38 meV per atom below the crystal."]}, "run_times": {"this_property": ["r²SCAN single point with electric field gradients (6 atoms, 3,630 k-points, spin-polarised): 2.3 min on 16 vCPUs (Intel Xeon).", "r²SCAN single point with electric field gradients on a coarser k-mesh as a check (6 atoms, 1,800 k-points, spin-polarised): 2.4 min on 4 vCPUs (Intel Xeon).", "r²SCAN single point (6 atoms, 726 k-points, spin-polarised): 57 s on 4 vCPUs (AMD EPYC).", "Together these used 50 vCPU-minutes."]}}